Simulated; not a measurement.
{"property": "core-level binding energies and their shifts (XPS)", "surface": "bare MgO(100)", "species": "Hacac (acetylacetone (enol)), after a reaction on the surface. It is split into C5H7O2 (bonded to the surface's Mg) and H (bonded to the surface's O). Within the adsorbate 1 O–H bond opened.", "structure_from": "r²SCAN+rVV10 in our DFT code relaxed it, after a search with a learned potential. That search was for the whole adsorbate and met this product on the way, so other products may lie lower, and the barrier to it wasn't calculated. In that functional it lies at -1.45 eV from the clean slab and the free adsorbate.", "series": ["Core levels of the products of the adsorption of Hacac on bare oxides, changing the oxide"], "slab": "The slab was cut from the bulk crystal, with 3 planes, of which the lowest is held. Its back is bare and relaxed. Here its cell has 48 Mg, 50 O, 5 C and 8 H in all, on 1.41 nm², which makes 0.71 of the added species per nm².", "definition": "A binding energy is the energy that takes one electron out of that atom's core shell, with the other electrons relaxed and the nuclei held, as in the main line of an X-ray photoelectron spectrum (XPS). It counts from the clean face's vacuum level, with the substrate's own lines held where they are on the clean face, as spectra are aligned in practice. A measured spectrum counts from the sample's Fermi level, and so lies several eV lower, so it's the distances between the lines here, the substrate's included, that compare with one. A shift is this line less the other, so that a positive one is a higher binding energy. Its initial-state part is the change in the depth of the shell's Kohn–Sham level without a hole, and its final-state part is the rest, which is negative where the hole is better screened. Satellites, multiplets and vibrations are left out.", "method": "Plane-wave PAW DFT in VASP 6.6.1, in r²SCAN, HSE06 and PBEsol, all on that one structure, with a cutoff of 450 eV, real-space projectors, Gaussian smearing of 0.05 eV, the Γ point, and the Coulomb kernel cut off across the vacuum. The PAW files are Mg_GW, O, C and H. Each energy is the difference of two self-consistent total energies, with and without the hole (ΔSCF). The hole is spherical and has no spin, and the rest of the core is frozen. The runs have no spin. The electron leaves the slab. Our own classical correction turns the thin slab, with a hole in every cell, into a thick solid with one hole. It treats the hole as a charge in a layered dielectric (after Komsa and Pasquarello, Phys. Rev. Lett. 110, 095505, 2013), whose permittivity is the slab's own answer to a field in r²SCAN. With a hole the bands' fillings are held, with few or no empty bands, so VASP's warnings of too few bands and of their order are expected. The energy is minimised until a step gains under 3 meV, or for at most 16 steps (twice, if those still gain over 30), in PBEsol from the ground state's orbitals, and then in each other functional from the last one's. That aims at the state which grows out of the ground state, though where the hole pulls an empty level down, electrons can drift into it. Charges are Bader's, from critic2, and count the hole's own. They're only a rough guide to a shift, since a hole makes its atom's basin swell, and the border between two atoms of one element moves easily. So a species' gain of Bader electrons overstates what the hole draws from the slab, most of all where its atom is bonded to the surface. A bond here is a distance within about 0.4 Å of the sum of two covalent radii.", "scale": "The calculation gives only differences, so each functional is made to match one measured line of each element, which no shift depends on: O 1s at 539.9 eV in H2O gas (as given by Ozaki et al., 2016); C 1s at 290.84 eV in CH4 gas (as given by Wang and Chong, 2025); Mg 2p3/2 at 49.5 eV from the Fermi level in magnesium (as given by the X-Ray Data Booklet), with HSE06 made to match r²SCAN on MgCp2 gas instead. ", "known_errors": "Our lab check was on OH, water and small molecules on oxides, half of them on TiO₂. r²SCAN missed 14 measured shifts between two lines of one element in one sample by 0.30 eV on average, or 11% of their mean size (HSE06 by 0.31 eV and PBEsol by 0.29 eV), and by 1.1 at most, and had the right sign in 14 of the 14 of 0.2 eV or more. It missed 4 distances between lines of unlike elements by 0.34 eV on average, or 0.16% (HSE06 by 0.26 eV and PBEsol by 0.53 eV), and by 0.5 at most. That met our own marks. The scale of Mg is set in a metallic crystal, and carries over to other materials less well. On such scales r²SCAN's binding energies of gases were off from measurements by -0.1 to +0.1 eV for Sn, -1.2 to -0.3 eV for Ti, -1.1 to -0.3 eV for Cr, +0.3 to +0.4 eV for Fe and +0.2 to +0.9 eV for Co (at most 0.3%), and no other element was tested. A distance between such a line and another element's has that error too, and shifts between like compounds should be surer. On the molecules by which we chose the PAW files, r²SCAN's shifts differed on average from those of all-electron PySCF, whose whole core relaxes, by 0.03 eV for O (2%; 8 molecules; 0.05 eV in the final-state part alone), 0.05 eV for C (1%; 10 molecules; 0.03 eV in the final-state part alone) and 0.29 eV for Mg (12%; 4 molecules; 0.07 eV in the final-state part alone). In tests on a few insulators and semiconductors, a line moved by 0.03 eV on average and 0.16 at most with the holes twice as far apart, at the same coverage (21 holes, in PBEsol); by 0.03 eV on average and 0.10 at most with a thicker slab (9 holes, in PBEsol); by 0.01 eV on average and 0.08 at most with a finer k-mesh (15 holes, in PBEsol); by 0.03 eV on average and 0.13 at most with a cutoff of 600 eV and exact projectors (9 holes, in r²SCAN). Between our thin slabs of one compound, the distance of the substrate's own lines from each other varies by up to about 0.4 eV (0.7 in SrTiO₃). No shift of a surface species from a free molecule was checked against measurements, and such a one also has the error of the face's vacuum level. The lines are for this coverage, and include the field of the species in the other cells. In three PBEsol tests outside metals, a quarter of the coverage moved a line by 0.14 to 0.37 eV, or 14 to 27% of the species' change to the vacuum level. A line also depends on its structure: bonds 0.02 Å shorter moved one molecule's Hf 4f by 0.22 eV.", "substrate": {"about": "Its own lines are of a hole on one atom near the clean slab's middle, which is only 2 Å under its outermost atoms, moved by their initial-state shifts to the mean of that element's atoms there.", "binding_energy_eV": {"Mg 2p3/2": {"r²SCAN": 53.14, "HSE06": 53.14, "PBEsol": 53.01}, "O 1s": {"r²SCAN": 533.87, "HSE06": 533.69, "PBEsol": 534.04}}, "electronic_permittivity_in_the_slab's_middle_in_r²SCAN": 3.1, "change_of_the_vacuum_level_from_the_clean_face's_in_r²SCAN_eV": 0.1}, "lines": [{"line": "O 1s", "atom": "O1", "which_is": "O in C5H7O2, bonded to C, and to Mg of the surface", "atoms_like_it_with_itself": 2, "bond_lengths_ang": {"C": [1.26], "surface Mg": [2.03]}, "hydrogen_bonds": ["accepted from O, 2.04 Å from the H"], "height_over_the_clean_face's_outermost_heavy_atom_ang": 2.1, "binding_energy_eV": {"r²SCAN": 535.47, "HSE06": 535.35, "PBEsol": 535.57}, "shifts": [{"from": "the substrate's own line", "eV": {"r²SCAN": 1.6, "HSE06": 1.66, "PBEsol": 1.53}, "initial-state_part_in_r²SCAN_eV": 1.33, "final-state_part_in_r²SCAN_eV": 0.27}, {"from": "free Hacac's O bonded to C", "eV": {"r²SCAN": -1.74, "HSE06": -1.83, "PBEsol": -1.76}, "initial-state_part_in_r²SCAN_eV": -0.83, "final-state_part_in_r²SCAN_eV": -0.91}], "in_r²SCAN": {"bader_charge_without_and_with_the_hole_e": [-1.29, -0.76], "species'_gain_of_bader_electrons_with_the_hole": 0.1, "correction_for_the_hole's_images_already_included_eV": 2.27}}, {"line": "C 1s", "atom": "C2", "which_is": "C in C5H7O2, bonded to O and 2 C", "atoms_like_it_with_itself": 2, "bond_lengths_ang": {"O": [1.26], "C": [1.4, 1.51]}, "height_over_the_clean_face's_outermost_heavy_atom_ang": 3.1, "doubt": "Its energy was slow to settle, probably as electrons drifted into a level that the hole pulls down. So every functional's value may include some or all of that transfer, and a measured line may be split, or lie higher. ", "binding_energy_eV": {"r²SCAN": 291.15, "HSE06": 291.31, "PBEsol": 291.13}, "shifts": [{"from": "free Hacac's C bonded to O and 2 C (the mean of 2 such atoms, at 292.87 eV in r²SCAN)", "eV": {"r²SCAN": -1.72, "HSE06": -1.73, "PBEsol": -1.73}, "initial-state_part_in_r²SCAN_eV": -0.7, "final-state_part_in_r²SCAN_eV": -1.02}], "in_r²SCAN": {"bader_charge_without_and_with_the_hole_e": [0.74, -0.33], "species'_gain_of_bader_electrons_with_the_hole": 0.11, "correction_for_the_hole's_images_already_included_eV": 2.33}}, {"line": "C 1s", "atom": "C3", "which_is": "C in C5H7O2, bonded to H and 2 C", "atoms_like_it_with_itself": 1, "bond_lengths_ang": {"H": [1.08], "C": [1.4, 1.4]}, "height_over_the_clean_face's_outermost_heavy_atom_ang": 3.6, "binding_energy_eV": {"r²SCAN": 288.36, "HSE06": 288.34, "PBEsol": 288.47}, "shifts": [{"from": "free Hacac's C bonded to H and 2 C", "eV": {"r²SCAN": -1.78, "HSE06": -1.82, "PBEsol": -1.77}, "initial-state_part_in_r²SCAN_eV": -0.82, "final-state_part_in_r²SCAN_eV": -0.96}], "in_r²SCAN": {"bader_charge_without_and_with_the_hole_e": [0.16, -1.26], "species'_gain_of_bader_electrons_with_the_hole": 0.08, "correction_for_the_hole's_images_already_included_eV": 2.36}}, {"line": "C 1s", "atom": "C4", "which_is": "C in C5H7O2, bonded to 3 H and C", "atoms_like_it_with_itself": 2, "bond_lengths_ang": {"H": [1.09, 1.09, 1.09], "C": [1.51]}, "height_over_the_clean_face's_outermost_heavy_atom_ang": 3.7, "binding_energy_eV": {"r²SCAN": 289.53, "HSE06": 289.56, "PBEsol": 289.51}, "shifts": [{"from": "free Hacac's C bonded to 3 H and C (the mean of 2 such atoms, at 291.05 eV in r²SCAN, which lie from 290.88 to 291.21)", "eV": {"r²SCAN": -1.52, "HSE06": -1.53, "PBEsol": -1.53}, "initial-state_part_in_r²SCAN_eV": -0.62, "final-state_part_in_r²SCAN_eV": -0.9}], "in_r²SCAN": {"bader_charge_without_and_with_the_hole_e": [0.06, -1.08], "species'_gain_of_bader_electrons_with_the_hole": 0.07, "correction_for_the_hole's_images_already_included_eV": 2.4}}, {"line": "Mg 2p3/2", "atom": "Mg5", "which_is": "surface Mg bonded to 5 O, and to O of the species", "atoms_like_it_with_itself": 2, "bond_lengths_ang": {"O": [2.03, 2.12, 2.13, 2.2, 2.29], "species O": [2.03]}, "height_over_the_clean_face's_outermost_heavy_atom_ang": 0.1, "binding_energy_eV": {"r²SCAN": 53.67, "HSE06": 53.72, "PBEsol": 53.54}, "shifts": [{"from": "the substrate's own line", "eV": {"r²SCAN": 0.53, "HSE06": 0.58, "PBEsol": 0.53}, "initial-state_part_in_r²SCAN_eV": 0.34, "final-state_part_in_r²SCAN_eV": 0.19}], "in_r²SCAN": {"bader_charge_without_and_with_the_hole_e": [1.69, 2.3], "correction_for_the_hole's_images_already_included_eV": 1.99}}, {"line": "O 1s", "atom": "O6", "which_is": "surface O bonded to H and 5 Mg", "atoms_like_it_with_itself": 1, "bond_lengths_ang": {"H": [0.98], "Mg": [2.14, 2.14, 2.29, 2.29, 2.33]}, "hydrogen_bonds": ["donated to O, 2.04 Å from the H", "donated to O, 2.04 Å from the H"], "height_over_the_clean_face's_outermost_heavy_atom_ang": 0.2, "binding_energy_eV": {"r²SCAN": 536.24, "HSE06": 536.1, "PBEsol": 536.23}, "shifts": [{"from": "the substrate's own line", "eV": {"r²SCAN": 2.37, "HSE06": 2.4, "PBEsol": 2.19}, "initial-state_part_in_r²SCAN_eV": 1.84, "final-state_part_in_r²SCAN_eV": 0.53}], "in_r²SCAN": {"bader_charge_without_and_with_the_hole_e": [-1.56, -0.95], "correction_for_the_hole's_images_already_included_eV": 2.01}}], "agreement_of_the_functionals": {"shifts_whose_sign_they_agree_on": 7, "shifts_whose_sign_they_disagree_on": 0, "their_mean_span": "0.08 eV, or 5% of the shifts' mean size"}, "clean_face's_top_atoms'_binding_energies_in_r²SCAN_eV": ["O bonded to 5 Mg, 0.0 Å deep: 533.71", "Mg bonded to 5 O, 0.0 Å deep: 53.87"], "structure": {"about": "In Å, with z along the outward normal. The atoms with lines are numbered, and the rest of the species and the slab's nearest atoms follow.", "cell_ang": [[11.866, 0.0, 0.0], [0.0, 11.866, 0.0], [0.0, 0.0, 19.0]], "atoms": ["O1 0.00 0.00 0.00", "C2 -0.81 -0.16 0.96", "C3 -1.22 -1.40 1.46", "C4 -1.38 1.10 1.57", "Mg5 -0.27 0.18 -2.00", "O6 1.39 -1.40 -1.94", "C -1.37 -3.90 1.57", "C -0.81 -2.64 0.96", "O 0.00 -2.80 0.00", "H -0.55 -4.52 1.94", "H -1.86 -4.48 0.77", "H -2.08 -3.71 2.37", "H -1.91 -1.40 2.30", "H -1.87 1.67 0.77", "H -2.08 0.91 2.37", "H -0.55 1.71 1.94", "H 1.10 -1.40 -1.01", "Mg -0.27 -2.98 -2.00", "O -1.70 1.60 -2.13", "O 1.32 1.58 -2.15", "O -1.69 -1.40 -2.15", "Mg 2.84 -2.96 -2.15", "Mg 2.84 0.15 -2.15", "O -0.17 0.07 -4.20", "Mg 1.27 -1.40 -4.27", "O 4.26 -1.40 -2.11", "Mg -0.19 3.06 -2.16", "Mg -3.16 0.08 -2.16", "O -1.70 -4.40 -2.13", "Mg -1.67 1.56 -4.23", "O 1.32 -4.38 -2.15", "O 2.77 -2.86 -4.22", "O 2.77 0.06 -4.22", "Mg 1.29 1.56 -4.22", "Mg -1.66 -1.40 -4.21", "O -0.17 -2.87 -4.20", "Mg -3.16 3.06 -2.16", "Mg -3.16 -5.86 -2.16", "Mg -3.16 -2.88 -2.16"]}, "run_times": ["the ground state of a slab in VASP, in PBEsol and then r²SCAN and then HSE06, with its answer to a field (111 atoms): 604 s on 16 vCPUs (AMD EPYC).", "a core hole of a slab in VASP, in PBEsol and then r²SCAN and then HSE06, 6 runs (111 atoms): 317 to 438 s each on 16 vCPUs (AMD EPYC, Intel Xeon)."]}